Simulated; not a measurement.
{"formula": "Sc2SiSe", "space_group": "P4/mmm", "property": "optical response and colour of a metal", "method": {"name": "r²SCAN", "program": "dft", "known_error": "In our tests on 21 metals, its reflectance near 633 nm missed the measured one by 4 percentage points in the median, but by 19 to 28 in copper, TiN and AuAl₂, and in an earlier test by 38 in VN."}, "notes": ["The spectrum is that of independent particles, without local fields or spin–orbit coupling. The free electrons' damping isn't calculated, but taken as 0.1 eV. The transitions between bands are smeared by 0.1 eV, and their lifetimes, which would smooth peaks and dips, are left out.", "A reflectance is a flat surface's at normal incidence, and the colour is that of its mirror reflection in daylight. They and ε are means over polarisations. The film is free-standing and has that mean ε, and the sunlight is AM1.5G. The sphere is far smaller than the wavelength, and a value for a range is a mean over photon energy. The dip is the lowest clear local minimum from 390 to 750 nm, and its place is only rough.", "The lowest plasmon is taken as the first energy at which ε₁ rises through zero with an ε₂ under 2, or under 5 if that zero is sharp. The strongest peak of energy loss can lie far higher. Over 8 eV ε₁ often grazes zero, so the plasmon can be many eV wide, and another zero could have counted. Its energy hasn't been tested against measurement."], "values": {"unscreened_plasma_energy_of_free_electrons_eV": 2.97, "least_unscreened_plasma_energy_over_polarisations_eV": 2.88, "polarisation_of_plasmon_and_onset": "none, as they are those of the mean ε", "lowest_plasmon_eV": 17.41, "interband_onset_eV": null, "reflectance_percent": {"450 nm": 40, "550 nm": 40, "633 nm": 40, "650 nm": 39}, "permittivity_at_633_nm": {"ε1": 5.4, "ε2": 12}, "dip_in_reflectance": {"wavelength_nm": 390, "reflectance_percent": 37}, "interband_ε2": {"0.5 eV": 17, "0.75 eV": 30, "1 eV": 24, "1.25 eV": 15, "1.5 eV": 13, "2 eV": 12, "3 eV": 9.8, "5 eV": 6.2}, "colour_CIELAB": {"L*": 70, "a*": 0, "b*": 0, "C*": 0}, "sunlight_absorbed_by_an_opaque_piece_percent": 55, "daylight_through_a_10_nm_film_percent": 35, "width_of_hyperbolic_range_eV": 0.0, "absorption_of_a_small_sphere_in_water_um2_per_um3": {"400 to 700 nm": 16, "700 to 1350 nm": 8.3}, "mean_interband_ε2_from_800_to_2500_nm": 21}, "structure": {"cell": {"a": 3.87, "c": 5.448}, "sites": [["Sc", "1a", 0, 0, 0], ["Sc", "1d", 0.5, 0.5, 0.5], ["Si", "1b", 0, 0, 0.5], ["Se", "1c", 0.5, 0.5, 0]], "relaxed_in": "r²SCAN", "starting_structure": "a calculated one from the Alexandria database"}, "ground_state": {"method": "r²SCAN", "program": "dft", "energy_above_hull_meV_per_atom": 70, "magnetic_order": "none"}, "notes_on_the_results": {"notes": ["The free electrons' plasma energy is 2.97 eV (2.9 across c and 3.1 along c). The mean ε₁ first rises through zero at 0.49 eV, but with an ε₂ of 23 that is too damped to count as a plasmon. The lowest zero that is sharp, or has little loss, is the plasmon at 17.41 eV. By axis, the lowest plasmons are: none under 8 eV (a zero at 0.49 eV is too damped) across c and 5.49 eV (a zero at 0.50 eV is too damped) along c.", "Up to 8 eV, the mean ε₂ of the transitions between bands has a local peak of 30 at 0.8 eV. It is already over 1 at 0.3 eV, the lowest energy that is looked at, so no onset is given. A clear window, in which it stays under 1 just above the plasmon, is looked for only where the plasmon lies under 5 eV.", "At 633 nm, depending on the polarisation, it reflects 37% across c and 44% along c, a contrast of 7 points.", "The absorption of a small sphere of it in water has no strong, clear peak between 0.5 and 5 eV, but rises to 87 μm² per μm³ by 5 eV. The sphere's plasmon needs ε₁ near −3.5 and a small ε₂.", "From 3.54 eV to 5.35 eV, ε₁ is negative for one polarisation and positive for another, and that is the widest of several such stretches. But to count as hyperbolic it has to be larger in size than ε₂ in both, and no such range is 0.05 eV wide. Within that stretch it comes nearest at 3.96 eV, where ε is 2.6 + 9.5i across c and −1.0 + 9.3i along c.", "The remaining notes are on the crystal's structure and ground state.", "Another structure of this formula, one from Alexandria in space group Cmcm, lies 67 meV per atom below the crystal."]}, "run_times": {"this_property": ["r²SCAN single point with independent-particle optics (4 atoms, 720 k-points, 180-point k-mesh for the optics, 57 bands, k·p interpolation between the k-points): 47 s on 4 vCPUs (Intel Xeon)."]}}